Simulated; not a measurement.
{"formula": "CsMgVO4", "space_group": "P2_1/m", "property": "orbital make-up of the electronic states", "method": {"name": "r²SCAN, with Löwdin's projections of the states", "program": "our DFT code", "known_error": "In our tests on 61 crystals, our DFT code and VASP agreed within 0.05 eV on a centre and 1 point on a share nine times in ten, but another choice of orbitals often changes a share by 10 to 60% of itself, and typically moves a centre by 0.1 eV, or by 0.3 for an early metal's d and 0.7 for a metal's p."}, "notes": ["Our DFT code projects the states on free atoms' orbitals, made orthogonal by Löwdin's method, and our own script averages over energy, so counts and shares are approximate.", "A shell's centre is the mean energy of the middle 80% of its filled states, over all its element's atoms, and its marks are the means around their 10% and 90% points. Its count includes its share of the bonds, so a formally empty shell has one too.", "What a shell has below the lowest energy that is counted, as in the 2s bands of N, O and F, is left out, so its count can be short.", "Energies are from the valence-band top, and states are counted down to −12 eV, or −17 for Cs 5p. A shell may have gaps between its marks, so its centre is a mean and needn't be a level. Weight in a distant band can pull a mark far out, and the centre too.", "The shares of the highest filled and the lowest empty state are means over any states that are degenerate with them. Those within 0.3 eV can differ, since a flatter band nearby can outweigh that state.", "The rest of the states lies in shells that aren't named, such as most elements' outer s, or in no orbital, as between the atoms. Most metals' empty p shells aren't projected on, so their neighbours' counts and shares take in part of that weight.", "The empty d shell of Cs isn't projected on, so the other atoms' shares take in part of that weight.", "These states are calculated without spin–orbit coupling, which would split Cs 5p.", "The remaining notes are on the crystal's structure and ground state.", "In a chromate or an alkali metal's vanadate, the gap in r²SCAN can be too wide, as four were by 15 to 23% in our tests."], "values": {"filled_shells": {"Cs 5p": {"electrons_per_atom": 6.0, "centre_eV": -6.27, "lower_mark_eV": -6.4, "upper_mark_eV": -6.0}, "V 3d": {"electrons_per_atom": 3.0, "centre_eV": -2.72, "lower_mark_eV": -3.7, "upper_mark_eV": -1.9}, "O 2p": {"electrons_per_atom": 5.0, "centre_eV": -1.68, "lower_mark_eV": -3.4, "upper_mark_eV": -0.2}}, "shares_within_0.3_eV_of_the_valence_band_top_percent": {"O 2p": 98, "the rest": 2}, "shares_within_0.3_eV_of_the_conduction_band_bottom_percent": {"V 3d": 69, "O 2p": 23, "the rest": 8}, "shares_of_the_highest_filled_state_percent": {"O 2p": 99, "the rest": 1}, "shares_of_the_lowest_empty_state_percent": {"V 3d": 70, "O 2p": 19, "the rest": 10}}, "structure": {"cell": {"a": 5.307, "b": 5.515, "c": 9.74, "beta": 86.72}, "sites": [["Cs", "2e", 0.2089, 0.25, 0.1648], ["Mg", "2e", 0.8715, 0.25, 0.5243], ["V", "2e", 0.2789, 0.25, 0.695], ["O", "2e", 0.199, 0.25, 0.862], ["O", "2e", 0.5987, 0.25, 0.666], ["O", "4f", 0.1319, 0.0109, 0.6147]], "relaxed_in": "r²SCAN", "starting_structure": "a calculated one from the Alexandria database"}, "ground_state": {"method": "r²SCAN", "program": "our DFT code", "energy_above_hull_meV_per_atom": 35, "magnetic_order": "none"}, "notes_on_the_results": {"notes": ["The highest energy at which Cs 5p holds most of the states is −6.13 eV, and the next band begins 2.05 eV above that.", "The remaining notes are on the crystal's structure and ground state.", "The crystal lies 35 meV per atom above another structure of this formula, one from our own calculations in space group P6_3."]}, "run_times": {"this_property": ["Our DFT code, r²SCAN single point with density of states (14 atoms, 75 k-points, 660-point k-mesh for the density of states): 32 s on 16 vCPUs (Intel Xeon)."]}}